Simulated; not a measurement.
{"formula": "Al2BiSb", "space_group": "I-42d", "property": "a calculation that gave no result", "of": {"calculation": "a search for hops corrected by DFT", "settings": {"ion": "Al", "by": "vacancy", "directions": 3}}, "method": {"name": "a search for hops corrected by DFT, for the crystal as relaxed in r²SCAN+rVV10", "program": "UPET 0.3.1, and the DFT code"}, "notes": ["The remaining notes are on the crystal's structure and ground state.", "The ground state's two gaps alone don't show whether spin–orbit coupling has inverted the bands.", "Without spin–orbit coupling, the gap in r²SCAN+rVV10 of a compound of Pb, Bi or Po can be far wider than the real one, as it is in PbTe and Bi₂Te₃.", "With spin–orbit coupling a gap in r²SCAN+rVV10 is usually too narrow, unless the bands are inverted, so it needn't be nearer the real one than the gap without."], "structure": {"cell": {"a": 6.247, "c": 12.489}, "sites": [["Al", "8d", 0.2591, 0.25, 0.125], ["Bi", "4a", 0, 0, 0], ["Sb", "4b", 0, 0, 0.5]], "relaxed_in": "r²SCAN+rVV10", "starting_structure": "a calculated one from the Alexandria database"}, "ground_state": {"method": "r²SCAN+rVV10", "program": "dft", "energy_above_hull_meV_per_atom": 14, "magnetic_order": "none"}, "notes_on_the_results": {"notes": ["No barrier is given for Al by vacancies in all three directions, since DFT didn't settle the saddle in 10 steps from the learned potential's structure. The search ran in the learned potential PET-MAD, in a supercell of 64 atoms that repeats every 12.5 Å, with the crystal's lattice held. The vacancy is made by removing Al³⁺, against a uniform background charge. A real vacancy may take a lower charge than that. Energies are counted from the vacancy's lowest form, and the potential's values, with the same correction for the cell's size, are in brackets. Those values and all of the potential's other figures below come from structures that the potential relaxed and DFT didn't. The hops calculated in r²SCAN+rVV10 are one of 4.38 Å along ⟨201⟩, with its saddle at 1.52 eV (1.33); one of 4.46 Å along ⟨201⟩, at 1.61 eV (1.38). DFT's steps broke off before they had settled the saddle at 1.61 eV, so that energy is only the last step's, and is no result. The potential's own energies, on structures that it relaxed and DFT didn't, give 1.33 eV. Taken as they stand, DFT's give a path in all three directions at 1.52 eV, which includes 0.00 eV for the cell's size, from structures that the potential relaxed and DFT didn't. That figure comes from a run that broke down, so it is no result. In the supercell the potential has 1.20 eV for the saddle that limits its own easiest path, and on the same structures, with no atom moved, a second potential, PET-OMat, has 1.14 eV."]}, "run_times": {"this_calculation": ["The learned potential PET-MAD, relaxations and nudged elastic bands for a vacancy's hops, then single points of the smaller cell in PET-OMat (63 atoms, at least 4 paths, minima and saddles relaxed again with 319 atoms): 3.6 min on 16 vCPUs (AMD EPYC).", "The learned potential PET-MAD, finite-difference Hessian to precondition DFT's steps, 3 runs (63 atoms): 31 to 56 s each on 4 vCPUs, summing to 2.1 min.", "r²SCAN+rVV10 single point, 17 runs (63 atoms, 1 k-point, charged cell): 6 to 17 s each on 16 vCPUs (AMD EPYC), summing to 3.2 min.", "Together these used 2.0 vCPU-hours."]}}